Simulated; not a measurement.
{"formula": "MgSc2O4", "space_group": "Fd-3m", "property": "elastic stiffness", "method": {"name": "r²SCAN, from the stresses under strains of about 1% with the atoms relaxed, at 0 K", "program": "dft", "known_error": "In our tests of r²SCAN on semiconductors and insulators without moments, the bulk modulus was typically 6% from the measured one (167 crystals), and the shear modulus 4%, mostly too high (57)."}, "notes": ["The constants are the independent ones, in Voigt's notation.", "The first three moduli are a polycrystal's, as Hill's means of Reuss's and Voigt's bounds, and they give the sound speeds and the Debye temperature. The hydrostatic bulk modulus is a single crystal's, in the limit of zero pressure. The minimum conductivity is Cahill's estimate of what vibrations alone would carry in the same solid fully disordered, at high temperature, and isn't the crystal's.", "An elastically stable crystal can still have unstable vibrations.", "The remaining notes are on the crystal's structure and ground state.", "The gap in r²SCAN is typically 20 to 30% too narrow, by our tests."], "structure": {"origin_choice": 2, "cell": {"a": 8.747}, "sites": [["Mg", "8a", 0.125, 0.125, 0.125], ["Sc", "16d", 0.5, 0.5, 0.5], ["O", "32e", 0.2589, 0.2589, 0.2589]], "relaxed_in": "r²SCAN", "starting_structure": "a calculated one from the Alexandria database"}, "values": {"bulk_modulus_GPa": 156, "shear_modulus_GPa": 80.6, "young_modulus_GPa": 206, "poisson_ratio": 0.28, "elastically_stable": true, "elastic_constants_GPa": {"C11": 236, "C12": 116, "C44": 98.5}, "density_g_per_cm3": 3.54, "hydrostatic_bulk_modulus_GPa": 156, "bulk_modulus_bounds_GPa": [156, 156], "shear_modulus_bounds_GPa": [78.2, 83.0], "universal_anisotropy_index": 0.31, "bulk_over_shear_modulus": 1.94, "young_moduli_along_x_y_z_GPa": [159, 159, 159], "linear_compressibilities_along_x_y_z_per_TPa": [2.14, 2.14, 2.14], "longitudinal_sound_speed_km_per_s": 8.63, "transverse_sound_speed_km_per_s": 4.77, "mean_sound_speed_km_per_s": 5.32, "debye_temperature_K": 693, "minimum_lattice_thermal_conductivity_W_per_m_K": 1.9}, "ground_state": {"method": "r²SCAN", "program": "dft", "energy_above_hull_meV_per_atom": 45, "magnetic_order": "none"}, "run_times": {"this_property": ["r²SCAN relaxation in a fixed cell for the elastic constants, 2 runs (14 atoms, 5×5×5 k-mesh, 5 steps): 13 to 27 s each on 16 vCPUs (AMD EPYC)."]}}